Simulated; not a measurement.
{"formula": "Hf2Co3Sn2", "space_group": "R3m", "property": "altermagnetism and spin splitting", "method": {"name": "r²SCAN", "program": "dft", "known_error": "Its classing of a given order agreed with a second analysis for all 137 antiferromagnets in our tests, so it is as sure as the calculated order and structure."}, "notes": ["In the calculated order, spins are opposed in 1/3 of the Co2–Co3 pairs at 3.03 Å and in 1/3 of the Co1–Co3 pairs at 3.05 Å. An element's sites are numbered as they come in the structure. The real crystal's pattern can be another.", "The values leave out spin–orbit coupling.", "The remaining notes are on the crystal's structure and ground state.", "r²SCAN puts the magnetic metals Cr, Fe and Co too low in energy beside many of their compounds, so one that has been made can seem unstable, most of all where that element is among its competing phases.", "r²SCAN can give a metal moments that are too large, or that the real one lacks, and can choose the wrong order."], "caution": "The crystal's structure or ground state is in some doubt; see the notes after the results.", "values": {"is_altermagnet": false, "largest_spin_moment_within_a_sphere_μB": 1.39}, "structure": {"cell": {"a": 4.348, "c": 21.194}, "sites": [["Hf", "3a", 0, 0, 0], ["Hf", "3a", 0, 0, 0.4928], ["Co", "3a", 0, 0, 0.124], ["Co", "3a", 0, 0, 0.6194], ["Co", "3a", 0, 0, 0.8723], ["Sn", "3a", 0, 0, 0.25], ["Sn", "3a", 0, 0, 0.7444]], "relaxed_in": "r²SCAN", "starting_structure": "a calculated one from the Open Quantum Materials Database"}, "ground_state": {"method": "r²SCAN", "program": "dft", "energy_above_hull_meV_per_atom": 12, "magnetic_order": "antiferromagnetic"}, "notes_on_the_results": {"notes": ["It isn't an altermagnet, since a translation takes one spin's atoms to the other's, which makes the two spins' bands the same at every k-point. None of the orders that were searched is one.", "The remaining notes are on the crystal's structure and ground state.", "In its magnetic order, a distortion strains the crystal by up to 0.4% and shifts atoms by up to 0.02 Å, which is averaged out in the structure that is given."]}}